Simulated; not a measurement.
{"formula": "Ba2NpF8", "space_group": "C2/m", "property": "magnetic ground state among collinear orders", "method": {"name": "r²SCAN+U (U = 1 eV on Np)", "program": "dft", "known_error": "Our tests don't give its error for the magnetic order of a compound of Np or Pu, and it can choose the wrong order, or give one to a crystal that really has none."}, "notes": ["The moments are spins alone, and a site's is that within a sphere whose radius is about 0.4 of its atom's shortest bond.", "The values with spin–orbit coupling rest on a further run, with no atom moved and the spins started along c. All the others leave it out. A small change in an actinide's spin doesn't show that the coupling matters little.", "The moments on neptunium are the spins alone, without the orbital moment, which opposes the spin and is usually as large or larger. The real moments on neptunium, and their order, may be quite different, or they may vanish."], "caution": "Some of these results are doubtful; see the notes after them.", "values": {"magnetic_order": "ferromagnetic", "kind_of_order_is_decided_in_this_method": false, "net_moment_μB_per_formula_unit": 3.0, "magnetisation_T": 0.2, "site_moments_μB": {"Np": 2.58}, "with_spin_orbit": {"sizes_of_spin_moments_μB": {"Np": 2.47}, "net_spin_moment_μB_per_formula_unit": 2.88}, "without_it_on_the_same_k_points": {"sizes_of_spin_moments_μB": {"Np": 2.58}, "net_spin_moment_μB_per_formula_unit": 3.0}, "list_of_orders": [{"order": "parallel spins", "energy_meV_per_magnetic_atom": 0}, {"order": "spins opposed in none of the Np–Np pairs at 4.22 Å, all at 5.67 Å and none at 7.92 Å", "energy_meV_per_magnetic_atom": 0.0}, {"order": "spins opposed in none of the Np–Np pairs at 4.22 Å, none at 5.67 Å and all at 7.92 Å", "energy_meV_per_magnetic_atom": 0.0}, {"order": "spins opposed in none of the Np–Np pairs at 4.22 Å, all at 5.67 Å and all at 7.92 Å", "energy_meV_per_magnetic_atom": 0.1}, {"order": "spins opposed in all of the Np–Np pairs at 4.22 Å, none at 5.67 Å and half at 7.92 Å", "energy_meV_per_magnetic_atom": 0.5}]}, "structure": {"cell": {"a": 15.265, "b": 4.219, "c": 5.667, "beta": 110.08}, "sites": [["Ba", "4i", 0.3236, 0, 0.3178], ["Np", "2a", 0, 0, 0], ["F", "4i", 0.0948, 0, 0.3867], ["F", "4i", 0.1323, 0, 0.9272], ["F", "4i", 0.2839, 0, 0.739], ["F", "4i", 0.4869, 0, 0.2004]], "relaxed_in": "r²SCAN+U (U = 1 eV on Np)", "starting_structure": "a calculated one from the Alexandria database"}, "ground_state": {"method": "r²SCAN+U", "program": "dft", "energy_above_hull_meV_per_atom": 3}, "notes_on_the_results": {"notes": ["By their coarse meshes of k-points, the list's energies can be several meV off.", "The lowest orders that were compared lie within 1 meV per magnetic atom of each other, so in this method the crystal would order only below about 10 K, if at all, unless other pairs of spins couple more strongly.", "The magnetic order is undecided, since the lowest states are too close to rank with confidence. One of them has opposed spins and no net moment, and the values are for another.", "This is the lowest state found from seven collinear starts. The list's distances and energies, per Np, are from rougher runs with fewer k-points, on the structure relaxed from parallel spins. With the full k-points, and relaxed only where that promised a gain, the best other state lies within 0.1 meV per Np of it. The list leaves out further states, from +0.6 up.", "The electrons with a U may settle in several states, and this is the lowest that a search found in this cell."]}}